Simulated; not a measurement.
{"formula": "KIO3", "space_group": "R3m", "property": "the electronic and static permittivities, Born charges and optical vibrations at Γ", "method": {"name": "the dielectric response, starting from the crystal as relaxed in RPBE", "program": "our DFT code", "run_in": "RPBE", "as_run": ["Our DFT code calculated the response to a field and the vibrations at Γ by perturbation theory in RPBE, for the relaxed crystal."], "by_quantity": ["birefringence: RPBE, of the electrons alone, at long wavelengths; in size", "refractive index: RPBE, of the electrons alone, at long wavelengths"], "in_general": "Perturbation theory gives the electronic permittivity and, except in most magnets, the Born charges. Where it can't take the ground state's functional, another stands in. Harmonic vibrations give the ions' part. Against measurements, r²SCAN's electronic permittivity was typically 5% off (HSE06's 2%), at worst 31% high or 66% low, and the top frequency 3%. Across 120 crystals, r²SCAN's static permittivity was typically 4% off below 20, and 21% above. Our DFT code gives the electrons' response and force constants. A repeat uses VASP. Our own scripts take slopes where runs give only forces or Berry phases, impose symmetry and sum rules, find the modes, and apply Gonze and Lee's formulas.", "caveats": ["At room temperature the crystal is triclinic, so a measurement may be of that form and not of this one."]}, "notes": ["Our DFT code calculated the response to a field and the vibrations at Γ by perturbation theory in RPBE, for the relaxed crystal."], "structure": {"cell": {"a": 6.492, "c": 9.147}, "sites": [["K", "3a", 0, 0, 0], ["I", "3a", 0, 0, 0.5304], ["O", "9b", 0.147, 0.853, 0.4423]], "relaxed_in": "RPBE", "starting_structure": "a calculated one from the Materials Project"}, "values": {"electronic_permittivity": 2.78, "static_permittivity": 8.2, "refractive_index": 1.668, "birefringence": 0.107, "lowest_optical_vibration_at_Γ_in_cm⁻¹": 48, "highest_vibration_at_Γ_without_the_longitudinal_shift_in_cm⁻¹": 729, "highest_vibration_at_Γ_with_the_longitudinal_shift_in_cm⁻¹": 771}, "notes_on_the_results": {"notes": ["Electronic permittivity ε∞, with the ions held: 2.90 in the plane of a and b and 2.55 along c, with a mean of 2.78. Well below the gap and above the vibrations, the mean gives a refractive index of 1.668, and the birefringence is 0.107, with the lower index for a field along c.", "Born charges in e, as means over directions: K +1.24, I +2.79 (principal values +1.98, +3.20 and +3.20), O −1.34 (principal values −2.40, −0.84 and −0.80). For a shift and a field along c they are +1.15, +1.98 and −1.04.", "Static permittivity, with the ions free and the cell held: 9.40 in the plane of a and b and 5.79 along c, with a mean of 8.20. Of the 5.42 that the ions add to the mean, 3.71 comes from the vibration at 74 cm⁻¹ (kinetic energy 80% K and 10% O) and 0.87 from that at 82 cm⁻¹ (82% K and 14% I). The polar vibrations' mean frequency, weighted by what each adds and taken over inverse squares, is 81 cm⁻¹.", "Optical vibrations at Γ, without the longitudinal shift, in cm⁻¹: 48, 74* (×2), 82*, 135* (×2), 273* (×2), 320*, 708* (×2), 729*. Those marked * are infrared-active. The lowest one's kinetic energy is 100% O, and the highest one's 93% O. With the field that a long polar wave brings, the highest frequency in any direction is 771 cm⁻¹, and that vibration's kinetic energy is 86% O and 14% I."]}, "run_times": {"this_calculation": ["Our DFT code, RPBE DFPT Γ-point phonons, permittivity and Born charges with their ground state (5 atoms, 108 k-points, 144-point k-mesh for the field's response in a reduced basis): 97 s on 4 vCPUs (Intel Xeon)."]}}